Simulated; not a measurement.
{"formula": "Cu4SiP8", "space_group": "I4_1/a", "property": "point defect", "of": {"defect": "Se on P's site", "site": ["P", "16f", 0.0886, 0.1356, 0.3715]}, "method": {"name": "HSE06 supercell at one k-point, with the atoms held where r²SCAN left them after a search in PBEsol, and corrected for its size", "program": "VASP 6.6.1, with our DFT code for the band gap and the permittivities, our DFT code for the step to the valence-band top, and pydefect 0.10.1 for the correction", "known_error": "Twenty donors' levels were 0.13 eV from measured ones on average, but the eight deeper than 0.1 eV were 0.3 off and the worst 1.2. Any check of this hybrid's levels against measurement, here or in the notes, used r²SCAN's step from the supercell's highest filled level to the valence-band top. None was repeated with the hybrid's own step, which is used here. That step is calculated in our DFT code, and is taken to be the same in VASP."}, "notes": ["Charges from +1 to −1 were calculated, in a supercell of 78 atoms whose images lie 12.1 Å apart. There, at one mean-value k-point, away from Γ, VASP relaxed twelve defect structures with PBEsol, and then, with r²SCAN, the best at each charge that the defect held. A relaxation stops, often at its first step in the second functional, once it is predicted to gain under 4 meV more in the first or 8 meV in the second, and that gain is counted. One that runs out of steps may have up to 50 meV left. The size correction (after Kumagai and Oba) uses a static permittivity of 15.1 to 15.5 by axis. Of two sites it is on the one that is lowest at a charge of +1, by 0.54 eV in PBEsol. Its other charges were started only there, and on another site its levels may differ.", "Only the nearest neighbours are listed, so longer bonds may be left out.", "The remaining notes are on the crystal's structure and ground state.", "The gap in r²SCAN is typically 20 to 30% too narrow, by our tests."], "caution": "Some of these results are doubtful; see the notes after them.", "values": {"host_band_gap_eV": 1.92, "stable_charges": [1, 0, -1], "transition_levels": [{"charges": "+1/0", "above_valence_band_eV": 1.34, "below_conduction_band_eV": 0.58}, {"charges": "0/-1", "above_valence_band_eV": 1.44, "below_conduction_band_eV": 0.48}]}, "structure": {"origin_choice": 2, "cell": {"a": 12.182, "c": 5.7}, "sites": [["Cu", "16f", 0.0121, 0.0481, 0.6893], ["Si", "4a", 0, 0.25, 0.125], ["P", "16f", 0.0886, 0.1356, 0.3715], ["P", "16f", 0.1536, 0.4776, 0.1041]], "relaxed_in": "r²SCAN", "starting_structure": "a calculated one from the Materials Project"}, "ground_state": {"method": "r²SCAN", "program": "our DFT code", "energy_above_hull_meV_per_atom": 8, "magnetic_order": "none"}, "notes_on_the_results": {"notes": ["VASP then ran HSE06 on three of the defect's structures and on the perfect cell, with the atoms held. Those are the states that were stable in r²SCAN or might become so, and the hybrid hasn't tested any other charge. The valence-band top is the perfect cell's highest level, moved by HSE06's own step from its k-point to the true top, and the gap of 1.9 eV is HSE06's by our DFT code. The step from the perfect cell's highest filled level to the valence-band top is 0.23 eV, by two HSE06 runs in our DFT code on r²SCAN's structures: the perfect supercell at its one k-point, and the crystal's own cell on a k-mesh. Having only one k-point shifts that level, usually downwards through the exact exchange, and counting the step from it cancels that error.", "As the Fermi level rises through the gap, the defect's charge goes from +1 to 0, then −1. (+1/0) lies 1.34 eV above the valence-band top and 0.58 eV below the conduction-band bottom. (0/−1) lies 1.44 eV above the valence-band top and 0.48 eV below the conduction-band bottom.", "Counting from the valence-band top, the study from r²SCAN's energies, in the same gap, has (+1/0) at 1.33 eV; (0/−1) at 1.55 eV.", "At a charge of +1, it has 1 P at 2.31 Å, 1 Si at 2.39 Å and 2 Cu at 2.48 Å, where P had 1 P at 2.18 Å, 1 Si at 2.25 Å and 3 Cu at 2.30 to 2.58 Å (of which 1 Cu is now 2.86 Å away). At a charge of 0, with one unpaired electron and 69% of the atoms' spin on one P and one Se, it has 1 Si at 2.31 Å, 3 Cu at 2.39 to 2.78 Å and 1 P at 2.68 Å, where P had 1 P at 2.18 Å, 1 Si at 2.25 Å and 3 Cu at 2.30 to 2.58 Å. At a charge of −1, it has 1 Si at 2.27 Å and 3 Cu at 2.38 to 2.68 Å, where P had 1 P at 2.18 Å, 1 Si at 2.25 Å and 3 Cu at 2.30 to 2.58 Å (of which 1 P is now 3.10 Å away), and one P atom has moved 0.8 Å away from the defect's site.", "The charge 0 is stable by only 0.05 eV, which is within this method's error, so it may not be stable at all."]}, "run_times": {"this_property": ["Our DFT code, r²SCAN single point (26 atoms, 24 k-points): 16 s on 4 vCPUs (AMD EPYC).", "Our DFT code, HSE06 single point with band energies (26 atoms, 45 k-points, bands at 4 k-points): 5.0 min on 16 vCPUs (AMD EPYC).", "Our DFT code, r²SCAN single point with band energies (26 atoms, 45 k-points, bands at 4 k-points): 15 s on 4 vCPUs (AMD EPYC).", "Our DFT code, r²SCAN DFPT Γ-point phonons, permittivity and Born charges with their ground state (26 atoms, 45 k-points, further k-points of its own for the field's response): 1.7 min on 16 vCPUs (AMD EPYC).", "pydefect, finite-size charge corrections, 14 runs: 2 to 3 s each on 4 vCPUs (AMD EPYC), summing to 30 s.", "Our DFT code, HSE06 single point of the perfect supercell for the step to the valence-band top (78 atoms, 1 k-point): 15 s on 16 vCPUs (Intel Xeon).", "Our DFT code, HSE06 single point with band edges for the step to the valence-band top (26 atoms, 45 k-points): 42 s on 16 vCPUs (Intel Xeon).", "Its runs, timed or not, include those on the perfect crystal, and the semilocal search for the defect's structures."]}}